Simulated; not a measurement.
{"material": "amorphous Si₅₁La₃₆Al₁₃ oxide", "nominal_atomic_percent": {"Al": 4.72, "La": 13.07, "O": 63.7, "Si": 18.51}, "how_its_cells_were_made": "The learned potential PET-MAD-S 1.6 cooled 6 melts of about 101 atoms (starting temperature 3900 to 4200 K) at 85 to 93 K/ps, with its pressure corrected to DFT's, to 45% of their starting temperature, and then to 300 K in a few ps. VASP, in r²SCAN+rVV10 without spin, then relaxed each glass's atoms and volume at 0 K. Springs kept the hot anions from pairing. So fast a quench leaves more disorder than a real glass has, and the composition may really crystallise or unmix.", "cell": "Number 2 of 6. One cell's values scatter about the glass's.", "atoms_in_the_cell": {"Al": 5, "La": 13, "O": 65, "Si": 19}, "structure": {"method": "A learned potential's quench, last relaxed in r²SCAN+rVV10 by our DFT code.", "cubic_cell_side_angstrom": 11.29, "positions_angstrom": {"Al": [[1.85, 7.76, 11.08], [8.23, 5.2, 7.98], [8.53, 2.52, 6.57], [5.27, 10.42, 10.27], [3.07, 2.4, 5.38]], "La": [[10.37, 10.22, 1.21], [9.96, 2.78, 0.95], [9.6, 7.42, 4.84], [2.44, 8.27, 6.85], [6.85, 4.7, 3.33], [4.48, 8.7, 3.93], [4.35, 2.47, 9.16], [7.4, 7.76, 1.0], [6.38, 10.54, 7.4], [2.8, 1.01, 1.86], [5.44, 6.84, 8.85], [10.18, 10.6, 6.61], [0.41, 3.31, 7.45]], "O": [[8.45, 3.44, 10.8], [8.41, 0.82, 6.94], [0.32, 8.07, 0.61], [7.14, 9.73, 2.78], [11.03, 3.57, 3.2], [6.25, 10.02, 0.4], [8.44, 9.46, 5.24], [10.02, 2.91, 5.54], [5.82, 4.03, 10.83], [5.04, 7.67, 6.27], [7.6, 5.64, 9.62], [9.09, 5.16, 4.21], [8.45, 9.28, 8.13], [10.29, 7.62, 9.23], [2.22, 3.91, 5.74], [10.06, 0.81, 10.98], [9.53, 6.13, 7.19], [3.8, 10.46, 6.79], [8.97, 3.63, 7.86], [11.25, 1.36, 8.57], [3.88, 5.19, 0.86], [6.83, 0.88, 1.83], [10.92, 9.71, 4.44], [7.03, 6.22, 7.12], [8.85, 9.03, 10.89], [2.12, 8.98, 9.79], [0.08, 5.6, 1.67], [2.48, 6.59, 5.29], [9.47, 0.73, 2.25], [3.21, 6.44, 8.35], [2.82, 1.78, 3.82], [5.26, 7.01, 2.38], [0.66, 5.83, 8.1], [3.86, 2.54, 0.18], [2.05, 4.88, 3.29], [2.23, 3.96, 8.9], [3.68, 10.74, 11.05], [9.59, 7.64, 2.21], [8.26, 2.88, 2.8], [2.35, 9.27, 4.51], [2.71, 0.27, 8.85], [5.95, 10.17, 5.05], [1.71, 6.15, 10.47], [3.1, 7.73, 1.02], [5.42, 7.08, 11.14], [1.08, 11.25, 10.76], [1.21, 10.38, 7.03], [7.01, 6.99, 4.54], [0.14, 5.2, 5.16], [4.65, 10.67, 2.46], [4.65, 2.54, 6.1], [7.15, 3.29, 5.76], [1.16, 10.32, 2.36], [5.33, 3.47, 2.21], [2.22, 1.52, 6.68], [10.55, 10.21, 9.22], [5.46, 9.15, 9.09], [5.39, 5.1, 5.45], [7.55, 5.42, 1.02], [0.65, 7.73, 3.2], [7.81, 0.55, 4.23], [5.67, 4.04, 7.95], [11.2, 8.01, 6.74], [5.63, 0.54, 9.27], [1.16, 3.15, 1.21]], "Si": [[6.13, 6.57, 5.82], [2.5, 0.02, 7.21], [10.75, 6.93, 7.84], [2.42, 10.55, 10.09], [9.41, 9.01, 9.38], [6.11, 10.73, 1.83], [11.04, 0.38, 9.79], [1.0, 9.33, 3.66], [2.05, 5.56, 9.04], [5.71, 3.73, 6.37], [4.36, 6.73, 1.04], [11.12, 7.19, 1.88], [4.71, 3.78, 0.79], [8.07, 1.3, 2.82], [0.93, 4.31, 2.28], [7.39, 4.61, 10.9], [7.38, 10.27, 4.37], [1.81, 5.22, 4.87], [10.28, 4.15, 4.52]]}}, "density": {"method": "The volume that VASP's r²SCAN+rVV10 gave after the learned potential's quench.", "known_error": "It was 4% from the measured density (root mean square) in 45 oxide glasses and dense films.", "g_per_cm3": 4.06}, "thermal_conductivity": {"method": "Calculated by the harmonic theory of Allen and Feldman, in r²SCAN+rVV10 without spin, by our plane-wave PAW DFT code. That relaxed the cell's atoms again at its volume, to 0.003 eV/Å, and found its force constants by perturbation theory, at 500 eV and Γ. They were interpolated to 4×4×4 wavevectors, with the long-ranged forces of the Born charges. A mode's diffusivity sums its couplings to the others by the heat flux, and we gave that sum's delta function a Gaussian's standard deviation of 1.2 meV, which is four spacings of the lower half of the modes. The modes have Bose–Einstein statistics, and the structure is frozen at every temperature. Anharmonicity, the long free paths of sound waves, any electrons' heat and a film's interfaces are left out.", "known_error": "It usually reads low, and it failed its check on films. For about 55 bulk oxide glasses at room temperature, it gave a median 0.8 of the measured value, and 0.65 to 1.1 for eight in ten. About a quarter of those were measured as diffusivities, which we multiplied by our own heat capacities. For 19 oxide and nitride films the median was 0.8 too, but that range was 0.5 to 1.6, and it predicted the changes between one laboratory's films no better than assuming none. In–Zn and In–Ga–Zn oxides read 0.45 to 0.75, and no oxide of Hf or Zr could be checked. Other temperatures are nearly unchecked, and the cold values can be much lower still, as Si₃N₄'s was at 100 K.", "at_300_k_w_per_m_k": 0.609, "along_x_y_and_z_at_300_k_w_per_m_k": [0.633, 0.596, 0.596], "by_temperature_w_per_m_k": {"100 K": 0.338, "150 K": 0.444, "200 K": 0.517, "250 K": 0.569, "300 K": 0.609, "400 K": 0.663, "500 K": 0.697, "600 K": 0.72}}, "dielectric_response": {"method": "Perturbation theory in r²SCAN+rVV10 by our DFT code, on a shifted 2×2×2 mesh, with the ions' part from the harmonic modes at Γ. One soft mode can dominate that part in a cell.", "known_error": "These weren't themselves checked against measurements. In 356 oxide cells both constants were a median 2% above those of a method in VASP, whose static constant erred by about 25% against measured oxides. That one was 1.6 to 1.8 times too high for five of nine films with much La or Zr, and only 0.4 to 0.6 of the four highest measured constants, those of Nb₂O₅, SrTa₂O₆, LaLuO₃ and a bismuth borate.", "electronic_dielectric_constant": 2.99, "static_dielectric_constant": 10.7, "mean_born_charges_e": {"Al": 2.78, "La": 3.99, "O": -1.93, "Si": 3.15}}, "run_times": ["r²SCAN+rVV10 relaxation, perturbation theory with a field and Allen–Feldman sums in our DFT code (102 atoms): 314 s on 16 vCPUs (AMD EPYC)."]}